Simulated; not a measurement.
{"formula": "SiS2", "space_group": "I-42d", "property": "point defect", "of": {"defect": "S on Si's site"}, "method": {"name": "r²SCAN supercell at one k-point, searched from several starting structures in PBEsol, corrected for its size, and set against HSE06's band edges", "program": "VASP 6.6.1, with our DFT code for the band edges and the permittivity, and pydefect 0.10.1 for the correction", "known_error": "This sort of defect wasn't checked systematically, but donors' levels deeper than 0.1 eV were 0.4 eV from measured ones on average, and anion vacancies' 0.6 eV; formation energies were 0.5 eV off for Schottky and Frenkel pairs, nearly all in halides, and a like calculation of neutral oxygen vacancies was 0.8 eV off."}, "notes": ["Charges from +2 to −4 were calculated, in a supercell of 48 atoms whose images lie 11.1 Å apart. There, at one mean-value k-point, away from Γ, VASP relaxed 23 defect structures with PBEsol, and then, with r²SCAN, the best at each charge that the defect held. A relaxation stops, often at its first step in the second functional, once it is predicted to gain under 4 meV more in the first or 8 meV in the second, and that gain is counted. One that runs out of steps may have up to 50 meV left. The size correction (after Kumagai and Oba) uses a static permittivity of 6.7 to 7.7 by axis.", "The remaining notes are on the crystal's structure and ground state.", "The measured crystal that matches it was made under high pressure, and may be only metastable at normal pressure.", "A real form can lie above another if it is made at high pressure or temperature. DFT can also misrank two forms, as r²SCAN puts rutile above anatase, and hcp Co above bcc.", "The gap in r²SCAN is typically 20 to 30% too narrow, by our tests."], "caution": "Some of these results are doubtful; see the notes after them.", "structure": {"cell": {"a": 5.553, "c": 8.7}, "sites": [["Si", "4a", 0, 0, 0], ["S", "8d", 0.2177, 0.25, 0.125]], "relaxed_in": "r²SCAN", "starting_structure": "a measured one from the Crystallography Open Database"}, "values": {"host_band_gap_eV": 4.2, "stable_charges": [2, 1, 0, -1, -2, -4], "transition_levels": [{"charges": "+2/+1", "above_valence_band_eV": 0.54, "below_conduction_band_eV": 3.66}, {"charges": "+1/0", "above_valence_band_eV": 1.24, "below_conduction_band_eV": 2.96}, {"charges": "0/-1", "above_valence_band_eV": 2.32, "below_conduction_band_eV": 1.88}, {"charges": "-1/-2", "above_valence_band_eV": 2.89, "below_conduction_band_eV": 1.31}, {"charges": "-2/-4", "above_valence_band_eV": 4.12, "below_conduction_band_eV": 0.08}], "formation_energy_with_fermi_level_at_valence_band_top_eV": {"+2": 0.75, "+1": 1.29, "0": 2.53, "-1": 4.85, "-2": 7.75, "-3": 12.07, "-4": 15.99}, "formation_energy_with_fermi_level_in_mid_gap_eV": 2.53, "growth_for_these_energies": {"favours_the_defect": "most", "chemical_potentials_from_elements_at_0_K_eV": {"S": 0.0, "Si": -2.22}, "in_equilibrium_with": ["elemental S"]}, "opposite_growth": {"chemical_potentials_from_elements_at_0_K_eV": {"S": -1.11, "Si": 0.0}, "in_equilibrium_with": ["elemental Si"], "adds_to_formation_energy_eV": 3.33}, "unpaired_electrons": {"+2": 0, "+1": 1, "0": 0, "-1": 1, "-2": 0, "-4": 0}, "capture_of_a_carrier": {"charge_before": -1, "captures": "hole", "zero_phonon_line_eV": 2.32, "relaxation_energy_eV": 0.86, "mean_phonon_energy_meV": 26, "huang_rhys_factor": 32.7, "classical_barrier_to_nonradiative_capture_eV": 0.63, "emission_peak_if_radiative_eV": 1.47, "emission_width_at_300_K_eV": 0.52}}, "ground_state": {"method": "r²SCAN", "program": "our DFT code", "energy_above_hull_meV_per_atom": 22, "magnetic_order": "none"}, "notes_on_the_results": {"notes": ["Aligned by the mean electrostatic potential, HSE06's valence-band top lies 0.46 eV below r²SCAN's, and its conduction-band bottom 0.19 eV above r²SCAN's, whose gap is 3.56 eV with the supercell's settings. Unless it is said below, a deep level stays put while those edges move, so its depth changes by that edge's shift.", "The level (−2/−4) takes more than one electron at once (negative U), and there the charge −3 lies 0.21 eV higher.", "At a charge of +2, it has 4 S at 2.08 Å, where Si had 4 S at 2.14 Å. At a charge of +1, with one unpaired electron and 55% of the atoms' spin on one S, it has 3 S at 2.09 to 2.12 Å, where Si had 4 S at 2.14 Å (of which 1 S is now 2.56 Å away). At a charge of 0, it has 4 S at 2.11 to 2.53 Å, where Si had 4 S at 2.14 Å, and lies 0.3 Å off the site. At a charge of −1, with one unpaired electron and 83% of the atoms' spin on two S, it has 2 S at 2.12 to 2.17 Å, where Si had 4 S at 2.14 Å (of which 2 S are now 2.69 to 2.76 Å away), and lies 0.5 Å off the site. At a charge of −2, it has 2 S at 2.05 to 2.16 Å, where Si had 4 S at 2.14 Å (of which 2 S are now 2.75 to 3.28 Å away), and lies 0.9 Å off the site.", "At a charge of −1 the defect can capture a hole from the valence-band top, which frees 2.32 eV. The atoms then move, by 4.7 amu^½ Å in mass-weighted distance, and give 0.86 eV to phonons, so the emission peaks at 1.47 eV. Of that relaxation, 0.12 eV is the correction for the cell's size, mostly for the ions' polarisation beyond it. The motion and its forces are only those within the cell. By the forces that set off that motion, the phonons' mean energy is 26 meV, and so the Huang–Rhys factor is 33. That makes the band 0.35 eV wide at half its height in the cold, and 0.52 eV at 300 K. The two states' parabolas cross 0.63 eV up, which is the classical barrier to capture without light. Any error in HSE06's gap passes into these energies. Stiff modes rule the phonons' mean energy, so the Huang–Rhys factor is a lower bound. In our tests in GaN, this method's emission peaks were 0.15 to 0.9 eV too low.", "That near the conduction-band bottom, and at so high a charge, (−2/−4) may not lie in the gap at all, given the error of the correction for the cell's size.", "With the Fermi level less than 0.33 eV below the conduction-band bottom its energy is below zero, so it would form until it had pushed the Fermi level back.", "The size correction reaches 4.3 eV, so the energy at a charge of −3 and −4 is less sure. The level (−2/−4) lies inside r²SCAN's own conduction band, and would leave the gap if it moved with that edge to HSE06's. Its structure at a charge of −4 isn't described here, and may differ by bonds that are broken or made. Only the nearest neighbours are listed, so longer bonds may be left out. HSE06 often makes so wide a gap too narrow, by a few tenths of an eV or, in the widest, by over 2 eV, so levels may lie further from one edge or both than is given, and one just inside the true gap may be missed. The edges' error also passes into the formation energies of charged states, and of those with a shallow or localised carrier.", "The remaining notes are on the crystal's structure and ground state.", "The crystal lies 22 meV per atom above another structure of this formula, one built by analogy with a form of GeS₂, in space group P2_1/c, whose strongest bonds, judged by their lengths, form layers."]}, "run_times": {"this_property": ["Our DFT code, r²SCAN single point (6 atoms, 75 k-points): 5 s on 4 vCPUs (AMD EPYC).", "Our DFT code, HSE06 single point with band energies (6 atoms, 75 k-points, bands at 2 k-points): 17 s on 16 vCPUs (AMD EPYC).", "Our DFT code, r²SCAN single point with band energies (6 atoms, 128 k-points, bands at 4 k-points): 5 s on 4 vCPUs (AMD EPYC).", "Our DFT code, r²SCAN DFPT Γ-point phonons, permittivity and Born charges with their ground state (6 atoms, 75 k-points, further k-points of its own for the field's response): 19 s on 4 vCPUs (AMD EPYC).", "pydefect, finite-size charge corrections, 26 runs: 2 s each on 4 vCPUs (Intel Xeon), summing to 52 s.", "Its runs, timed or not, include those on the perfect crystal, and any on an element, but not those behind its hull of competing phases."]}}